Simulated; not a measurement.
{"formula": "V2CuGa", "space_group": "P4/mmm", "property": "plasma frequency and Fermi velocity", "method": {"name": "r²SCAN", "program": "The DFT code and BoltzTraP2 26.3.1", "known_error": "In our tests on 28 metals, its plasma frequencies missed the measured ones by 13% in the median and were mostly too high, most of all in the magnets Fe and FeSn, at 1.7 and 2.6 times the measured."}, "notes": ["BoltzTraP2 interpolated the bands from 192 irreducible k-points. The sums over the Fermi surface are at 300 K, without spin–orbit coupling. The plasma frequency is Drude's, unscreened. All electrons are taken to have one mean free path λ, which isn't calculated. Correlations that make electrons heavier are left out.", "These are the figures of the magnetic order that is given, and can change much with that order.", "The remaining notes are on the crystal's structure and ground state.", "r²SCAN can give a metal moments that are too large, or that the real one lacks, and can choose the wrong order."], "values": {"plasma_frequency_eV": 3.93, "rms_fermi_velocity_1e5_m_per_s": 4.33, "resistivity_times_mean_free_path_1e-16_ohm_m2": 14.9, "lowest_plasma_frequency_eV": 3.36, "highest_plasma_frequency_eV": 4.18, "resistivity_times_mean_free_path_along_best_axis_1e-16_ohm_m2": 13.1, "resistivity_times_mean_free_path_along_worst_axis_1e-16_ohm_m2": 20.3}, "structure": {"cell": {"a": 3.619, "c": 4.074}, "sites": [["V", "2e", 0, 0.5, 0.5], ["Cu", "1a", 0, 0, 0], ["Ga", "1c", 0.5, 0.5, 0]], "relaxed_in": "r²SCAN", "starting_structure": "a calculated one from the Alexandria database"}, "ground_state": {"method": "r²SCAN", "program": "dft", "energy_above_hull_meV_per_atom": 0, "magnetic_order": "antiferromagnetic"}, "notes_on_the_results": {"notes": ["The plasma frequency is 4.18 eV in the ab plane and 3.36 along c, with a root mean square of 3.93. On their own k-mesh, these sums have 0.42 states per eV and atom at the Fermi level.", "The resistivity times λ is 13.1 × 10⁻¹⁶ Ω m² in the ab plane and 20.3 along c, with a harmonic mean of 14.9."]}, "run_times": {"this_property": ["r²SCAN single point with band energies, 3 runs (8 atoms, 784 k-points, spin-polarised): from 11 s (bands at 75 k-points) to 22 s (bands at 320 k-points) on 16 vCPUs (AMD EPYC), summing to 48 s.", "BoltzTraP2, band interpolation and Boltzmann transport, 2 runs (8 atoms, 10 bands): 5 s (75 irreducible k-points) and 5 s (192 irreducible k-points) on 4 vCPUs (Intel Xeon).", "Together these used 13 vCPU-minutes."]}}